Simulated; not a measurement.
{"formula": "MoF5", "space_group": "C2/c", "property": "band gap", "method": {"name": "HSE06, without phonons or spin–orbit coupling", "program": "dft", "known_error": "In our one test on a magnet of a 4d or 5d metal HSE06's gap was about 2 eV wider than the measured one, and in 44 magnetic insulators of 3d metals it missed by 0.7 eV on average."}, "notes": ["The least direct gap is taken within one spin.", "HSE06's band edges were sought on its k-mesh, at points where the ground state's bands lie at or near their edges, and where its own levels pointed to a narrower gap. So a place that symmetry doesn't fix is usually taken from those bands, and is only rough.", "An atomic sphere holds only a third to three quarters of a 4d or 5d ion's spin.", "Coordinates of k are in the reciprocal axes of the conventional cell.", "The remaining notes are on the crystal's structure and ground state.", "r²SCAN+U+rVV10 can choose the wrong magnetic order, or give one to a crystal that really has none.", "A U can give moments to a compound with one d electron that really has none, as it does the metal SrVO₃, and VO₂, whose ions really pair."], "caution": "The crystal's structure or ground state is in some doubt; see the notes after the results.", "structure": {"cell": {"a": 5.181, "b": 9.119, "c": 7.228, "beta": 107.35}, "sites": [["Mo", "4c", 0.25, 0.25, 0], ["F", "4e", 0, 0.6724, 0.25], ["F", "8f", 0.0366, 0.1537, 0.4509], ["F", "8f", 0.1742, 0.4056, 0.1377]], "relaxed_in": "r²SCAN+U+rVV10 (U = 2.7 eV on Mo)", "starting_structure": "a calculated one from the Materials Project"}, "values": {"band_gap_eV": 1.87, "gap_type": "indirect", "valence_top_at": "near k = (0.52, 0.06, 0.24)", "conduction_bottom_at": "Γ", "least_direct_gap_eV": 1.95, "least_direct_gap_at": "zone-boundary point k = (0.5, 0.5, −0.5)", "sizes_of_the_largest_moments_within_atomic_spheres_μB": {"Mo": 0.5}}, "ground_state": {"method": "r²SCAN+U+rVV10", "program": "dft", "energy_above_hull_meV_per_atom": 61, "band_gap_eV": 1.42, "magnetic_order": "ferromagnetic", "kind_of_order_is_decided_in_this_method": false}, "notes_on_the_results": {"notes": ["Both edges belong to the majority spin.", "The remaining notes are on the crystal's structure and ground state.", "The crystal's relaxation began in space group P2_1/c with 24 atoms in the primitive cell, and ended within 0.03 Å of the higher symmetry of space group C2/c.", "The crystal lies 61 meV per atom above another structure of this formula, one from the Materials Project in space group C2/m.", "The magnetic order is undecided, since the lowest states are too close to rank with confidence.", "The gap in r²SCAN+U+rVV10 may be too narrow, but a U on Mo or W can also open a gap in a crystal that is really a metal."]}, "run_times": {"this_property": ["HSE06 single point with band energies, 2 runs (12 atoms, 45 k-points, bands at 8 k-points, spin-polarised): 21 to 27 s each on 16 vCPUs (AMD EPYC).", "PBEsol+U single point, 2 runs (12 atoms, 18 k-points, spin-polarised): 8 s each on 4 vCPUs (Intel Xeon).", "PBEsol+U search for the lowest filling of the orbitals (12 atoms, 18 k-points, spin-polarised, light settings): 71 s on 4 vCPUs (Intel Xeon).", "Together these used 19 vCPU-minutes."]}}